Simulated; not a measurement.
{"formula": "Hf3Au2Zn4", "space_group": "C2/m", "property": "plasma frequency and Fermi velocity", "method": {"name": "r²SCAN", "program": "The DFT code and BoltzTraP2 26.3.1", "known_error": "In our tests on 28 metals, its plasma frequencies missed the measured ones by 13% in the median and were mostly too high, most of all in the magnets Fe and FeSn, at 1.7 and 2.6 times the measured."}, "notes": ["BoltzTraP2 interpolated the bands from 2798 irreducible k-points. The sums over the Fermi surface are at 300 K, without spin–orbit coupling. The plasma frequency is Drude's, unscreened. All electrons are taken to have one mean free path λ, which isn't calculated. Correlations that make electrons heavier are left out."], "structure": {"cell": {"a": 9.749, "b": 4.433, "c": 8.267, "beta": 120.61}, "sites": [["Hf", "2a", 0, 0, 0], ["Hf", "4i", 0.3344, 0, 0.3311], ["Au", "4i", 0.3888, 0, 0.7246], ["Zn", "4i", 0.0625, 0, 0.4007], ["Zn", "4i", 0.2829, 0, 0.9561]], "relaxed_in": "r²SCAN", "starting_structure": "a calculated one from the Alexandria database"}, "values": {"plasma_frequency_eV": 4.32, "rms_fermi_velocity_1e5_m_per_s": 4.34, "resistivity_times_mean_free_path_1e-16_ohm_m2": 12.4, "lowest_plasma_frequency_eV": 3.36, "highest_plasma_frequency_eV": 5.58, "resistivity_times_mean_free_path_along_best_axis_1e-16_ohm_m2": 7.49, "resistivity_times_mean_free_path_along_worst_axis_1e-16_ohm_m2": 20.6}, "ground_state": {"method": "r²SCAN", "program": "dft", "energy_above_hull_meV_per_atom": 30, "magnetic_order": "none"}, "notes_on_the_results": {"notes": ["The plasma frequency is 5.58 eV at 4° from [101], 3.67 at 6° from [10−1] and 3.36 along b, with a root mean square of 4.32. On their own k-mesh, these sums have 0.65 states per eV and atom at the Fermi level.", "The resistivity times λ is 7.49 × 10⁻¹⁶ Ω m² at 2° from [101], 16.7 at 9° from [10−1] and 20.6 along b, with a harmonic mean of 12.4."]}, "run_times": {"this_property": ["r²SCAN single point with band energies, 8 runs (9 atoms, 324 k-points): from 17 s (bands at 134 k-points) to 40 s (bands at 1,399 k-points) on 16 vCPUs (AMD EPYC), summing to 3.5 min.", "BoltzTraP2, band interpolation and Boltzmann transport, 4 runs (9 atoms): from 5 s (6 bands, 134 irreducible k-points) to 58 s (6 bands, 2,798 irreducible k-points) on 4 vCPUs (AMD EPYC), summing to 80 s.", "Together these used 61 vCPU-minutes."]}}